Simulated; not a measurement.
{"formula": "MnZr2N3", "space_group": "Immm", "property": "altermagnetism and spin splitting", "method": {"name": "r²SCAN", "program": "dft", "known_error": "Its classing of a given order agreed with a second analysis for all 137 antiferromagnets in our tests, so it is as sure as the calculated order and structure."}, "notes": ["The remaining notes are on the crystal's structure and ground state.", "r²SCAN can give a metal moments that are too large, or that the real one lacks, and can choose the wrong order."], "caution": "The crystal's structure or ground state is in some doubt; see the notes after the results.", "values": {"is_altermagnet": false, "largest_spin_moment_within_a_sphere_μB": 2.07}, "structure": {"cell": {"a": 3.118, "b": 3.587, "c": 11.881}, "sites": [["Mn", "2a", 0, 0, 0], ["Zr", "4i", 0, 0, 0.3518], ["N", "2d", 0.5, 0, 0.5], ["N", "4i", 0, 0, 0.169]], "relaxed_in": "r²SCAN", "starting_structure": "a calculated one, made by putting other elements into a structure from the Materials Project or the Crystallography Open Database and relaxing it with the learned potential PET-OMat"}, "ground_state": {"method": "r²SCAN", "program": "dft", "energy_above_hull_meV_per_atom": 70, "magnetic_order": "antiferromagnetic"}, "notes_on_the_results": {"notes": ["In the calculated order, spins are parallel out to 3.12 Å, and opposed in all of the Mn–Mn pairs at 3.59 Å and in all at 4.75 Å. The real crystal's pattern can be another.", "It isn't an altermagnet, since a translation takes one spin's atoms to the other's, which makes the two spins' bands the same at every k-point. None of the orders that were searched is one.", "The remaining notes are on the crystal's structure and ground state.", "Against the structure on which the magnetic orders were first compared, the lowest one's relaxation strains the crystal by up to 1.7%."]}}